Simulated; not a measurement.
{"title": "Selective deposition: Hf(NO₃)₄ [tetrakis(nitrato)hafnium] on a layer of the inhibitor Hacac [acetylacetone (enol)] on bare W(110)", "layer": {"each_molecule_binds_by": "Hacac → C₅H₇O₂* + ½ H₂", "molecules_in_the_full_cell": 4, "molecules_per_nm2": 2.7, "note": "The layer is taken as given here, whether or not it would form and last at a process's temperature."}, "notation": "A star marks what is bound to the surface, and an inhibitor's group is written as its formula in square brackets.", "series": [{"series": "Selective deposition: Hf(NO₃)₄ [tetrakis(nitrato)hafnium] on a layer of Hacac [acetylacetone (enol)] on each surface", "what_changes": "the surface"}, {"series": "Selective deposition: each precursor on a layer of Hacac [acetylacetone (enol)] on bare W(110)", "what_changes": "the precursor"}, {"series": "Selective deposition: Hf(NO₃)₄ [tetrakis(nitrato)hafnium] on a layer of each inhibitor on bare W(110)", "what_changes": "the inhibitor"}], "method": {"slab": "The slab was cut from the bulk crystal, with 4 atomic layers. The lowest 2 are held at the bulk's places. Its pattern was then repeated in a wider cell. Learned potentials proposed the layer's packing. For this record DFT relaxed all but the 42 held atoms of the slab's 140 (W₈₄C₂₀H₂₈O₈), in a periodic cell of 12.94 by 12.94 Å at 118° (1.48 nm²) that is 30 Å high. Those atoms and that height are the full layer's.", "dft": "Plane-wave PAW DFT, with a cutoff of 540 eV (around which the plane waves fade out), a 2×2 mesh of k-points shifted from Γ by 0.5 and 0.5 of a step, Gaussian smearing of 0.2 eV and a dipole correction. Each gas is one molecule in a box, at the same cutoff. Structures were converged on r²SCAN+rVV10's own forces, to 0.05 eV/Å, or at worst 0.1, unless a doubt says otherwise, by our optimiser, in which a learned potential only chooses the next point. Each energy is then a single point with a search for lower electronic states, magnetic ones included. The values in optB88-vdW and rev-vdW-DF2 are such single points on r²SCAN+rVV10's structures, and not those methods' own minima or saddles.", "search": "The structures were proposed by the potential PET-MAD (PET-MAD-S 1.6, learned from r²SCAN without spin), with D3(BJ) added. For binding, the whole precursor was dropped on the layer from up to 32 starts, and the lowest were briefly annealed with the layer. A reaction's own start counts as bound too, unless the potential's way in to it has a hump that would hinder it. A lower start behind such a hump is noted, or listed as a reaction if it binds by over 1.8 eV. Each search's energies count from the lowest, in DFT, of a few forms of the layer alone, among them any lower one that it had itself made. These reactions were searched, unless a note says otherwise: the sort that is fastest on the clean face and up to two others, at the roomiest places that the layer leaves, and the likeliest of a few sorts of attack on the inhibitor. For each, the precursor was lowered into the layer from up to 32 starts, held with its bonds half made, and annealed. The lowest structures were climbed to saddles, or scanned along those bonds. Where the top was low, the precursor was also drawn back out by stages, to look for a higher point on its way in. DFT then converged the best path's top and its products, but didn't follow the path between them. A saddle has a negative curvature in DFT along the reacting bonds, and may have soft unstable motions besides. Where none was reached, the top is a structure that springs held, without the springs' energy, which can lie above or below the true saddle. Where the way in has a top too, the values are for the one whose free energy at 500 K is estimated to be higher, and each rate takes whichever is higher by its own method and temperature. A second learned potential also annealed some of the best structures, and its structure is used where DFT found that clearly lower. A lower pose or path, or another reaction altogether, may exist.", "warnings": "The optimiser's points go through the program's interface for dynamics, which can warn of a trajectory's energy whenever the search jumps to an unrelated structure. A real change of electronic state at a given structure shows against its single point, and is then listed as a doubt.", "states": "All of these are r²SCAN+rVV10's, unless a key names another method. An atom's number is its place in the cell, and a bonded neighbour is any atom within about 1.3 times the sum of the covalent radii, which at a saddle can be a mere contact. Energies count from the surface before the step, with any arriving gas far away. Atoms' moments are Hirshfeld's. The dipole is the whole cell's, and is positive where its positive end is on top. The room above a site is the mean distance to the inhibitors' nearest heavy atom from points 1.5, 3 and 4.5 Å above it, each counted up to 6 Å. Positions are those of the precursor and the atoms that hold it, with the vacuum along +z.", "rates": "Rates are by transition-state theory, from each named method's energies on r²SCAN+rVV10's structures, with a value for each temperature. The spread is the range of the methods' logarithms. rev-vdW-DF2 and optB88-vdW are close kin, so their agreement shows little. Gases are ideal, with their translation, rigid rotation, symmetry number and spin. Estimated vibrations come from a rule of ours, which turns a gas's rigid motions into soft vibrations and is fitted to calculated ones, so their prefactors are only typical ones. On 919 calculated states, most of them outside that fit, it misses the free energy's thermal part by 12% on average (about 13-fold in a rate at 280 °C), and by far more with bulky ligands, so it's shifted to match a like calculated state where there is one. For a bulky precursor that is bonded or reacting on an insulator's layer, that shift instead comes from fits of ours to how tightly its structure is held, made on about 4,000 calculated states. With each face left out in turn, they miss those states' thermal part by 5% on average (about threefold in a rate at 250 °C). They're less sure in the most crowded states, and at a top that is no saddle. On a conductor's layer the same fits are used, and are less sure, since they were made on insulators. They're corrected there by half of their mean miss on the clean face, for that precursor or else for others. Every site is taken to cover 0.2 nm², to match the calculated one, to ignore its neighbours and to trap each molecule that strikes it while it's empty. Desorption follows from that by detailed balance. “At once” marks a constant over kT/h, about 10¹³ s⁻¹, where this theory fails and no spread is given. A reaction's rate is how fast an unreacted site is converted for good, if that were its only reaction. A product can fall back until its by-product leaves, or until a further step uses it up, which is assumed to take a second. Only the time that a site spends unreacted is counted, so a rate can exceed that step's. A reaction with no barrier, whose product lies below the bound molecule, is taken straight from the gas, with no wait as that molecule, so its rate is an upper limit. The rate includes the wait for a molecule, so it can't exceed the collisions, and methods that all reach that limit may still differ on the barrier. Tunnelling, other conformers and a weakly bound molecule's free gliding are left out, so the spread isn't the whole error. These are single steps on an ideal face, and not rates of growth."}, "known_errors": ["This method's transition states missed our check against measurements: r²SCAN+rVV10 put 18 of 19, mostly of small molecules on silicon and metals, lower against the gas than experiments do, and was off by 0.38 eV on average (76% of their mean size, or 3.7 decades in a rate at 250 °C), and rev-vdW-DF2 by 0.30 eV (59%). A second check judged r²SCAN+rVV10's mean errors by pass marks that we fixed beforehand. Its measurements are mostly of small molecules, and its desorptions mostly of weakly bound ones, near 200 K. The 55 free-energy barriers to desorption from metals were 22% off, mostly too high, which passes, but is no better than guessing one value for all (rev-vdW-DF2 was 30% off, mostly too low, and misses). Without Au and Ag r²SCAN+rVV10's error is 32%, which would miss. The 31 on bare oxides and graphite were 18% off, which passes (rev-vdW-DF2 was 29% off, and misses). The 20 prefactors of desorption were 1.5 decades off, mostly too high, which only just passes, but is no better than guessing one value for all. The 16 free-energy barriers to a first reaction on metals were 26% off, mostly too low, which misses (rev-vdW-DF2 was 26% off, mostly too low, and misses). The 14 free-energy barriers to a layer's decomposition on metals were 51% off, mostly too high, which misses, and is no better than guessing one value for all (rev-vdW-DF2 was 50% off, and misses). The worst was four times too high, in a perfect layer that left its fragments no free site, and 3 more layers gave no value. The 10 chances that a precursor reacts at a collision were 4.2 decades off, too high in 8, which misses, and is no better than guessing one value for all (rev-vdW-DF2 was 4.0 decades off, too high in 8, and misses). About half of those references are our estimates from the dose that saturates a face, whereas the calculation is for its best site. The 12 chances that H₂ or CH₄ reacts at a collision with a metal were 1.6 decades off, too high in 12, which passes (rev-vdW-DF2 was 1.0 decades off, too high in 10, and passes). The 43 full layers' densities were 27% off, which misses. On metals the outcome was right for 42 of 43 molecules that react on heating, and 18 of 27 that leave whole, which misses. Another 5 of its slowest cases hadn't ended. No rate was checked for a precursor of Mo, Ru or Hf, on a native oxide, or for any precursor on a layer.", "The layer is one packing in a small periodic cell, on an ideal slab, and a missing molecule repeats in every cell. A real layer has a range of gaps, and boundaries and dirt, and can spread aside to make room. A co-reactant can also change it, as by hydrolysing a silane's remaining ligands. So these numbers don't say whether a real film grows. No barrier in a layer has been checked against a measurement.", "Forty cases on layers were searched again, from another seed and with twice the effort. In r²SCAN+rVV10, 76 bound states moved by 0.06 eV on average (5% of the binding), and three were lower by 0.2 to 0.9 eV. 126 reactions' tops moved by 0.15 eV (13% of their mean distance from the gas's level): 12 were lower by 0.2 to 1.3 eV, and 14 higher by 0.2 to 1.0. So the fastest rate at 250 °C moved over a hundredfold on 17 of 75 faces. Both searches share their potentials and their rules for sites, and can miss the same path.", "Outside the rates, energies are electronic ones, extrapolated to no smearing, with no zero-point, thermal or entropy terms and no spin–orbit coupling. They hold for this slab and coverage, and the slab's size wasn't varied for this case.", "These are calculated steps on ideal slabs, and no forecast of whether or where a film grows, even where the methods agree. A rule that we built on such steps called 22 of 50 published cases of selective deposition rightly (44%), where always saying “no selectivity” gets 25."], "on_the_full_layer": {"the_layer_alone": {"room_above_the_roomiest_site_Å": 2.2, "work_function_eV": 3.41, "dipole_e_Å": 1.35}, "binding": {"value": {"quantity": "adsorption energy of the whole precursor, which is negative where it binds", "eV": {"r²SCAN+rVV10": -0.83, "optB88-vdW": -1.01, "rev-vdW-DF2": -0.73}, "agreement": "The slab's 3 methods with dispersion agree on the sign, and span 0.28 eV, or 34% of r²SCAN+rVV10's value."}, "held_by": "no bond or hydrogen bond, going by distances", "shortest_distances_Å": {"its O to an inhibitor's H": 2.37}, "height_of_its_Hf_above_the_undisturbed_layer's_highest_heavy_atom_Å": 3.2, "bader_charge_of_the_bound_molecule_e": -0.4}, "reactions": [{"sort": "scission of its N–O bond", "equation": "Hf(NO₃)₄ → HfN₄O₁₂*, with its ring open, where the product has changes beyond this equation (1 more N–O bond parted)", "outcome": "No barrier to the change of bonds was calculated, since in the learned potential this path's top lay over 0.4 eV under the gas, and the precursor didn't stay whole at its start.", "doubts": ["Some of these results are doubtful; see the notes after them."], "values": [{"quantity": "reaction energy with all the products on the surface, from the layer and the gas apart", "eV": {"r²SCAN+rVV10": -6.86, "optB88-vdW": -6.5, "rev-vdW-DF2": -6.02}, "agreement": "The slab's 3 methods with dispersion agree on the sign, and span 0.84 eV, or 12% of r²SCAN+rVV10's value."}], "states": [{"state": "the products on the surface", "energy_eV": -6.86, "lengths_Å": {"N143–O145": 2.71, "N143–W71": 3.07, "O145–W71": 1.84}, "height_of_its_Hf_above_the_undisturbed_layer's_highest_heavy_atom_Å": 0.3, "bonded_neighbours_Å": {"W71": "O145 1.84, 10 W at 2.65 to 3.31", "N143": "O142 1.37, W76 2.07, W75 2.07, W72 2.10", "O145": "W71 1.84, Hf141 2.04"}, "bader_charges_e": {"W71": 0.64, "N143": -0.77, "O145": -1.13}, "work_function_eV": 4.72, "dipole_e_Å": 0.27}], "positions_Å": {"the products on the surface": "W70 4.66 7.51 12.67; W71 1.90 9.18 12.89; W72 1.68 12.10 12.81; W75 4.53 10.35 12.65; W76 4.32 13.07 12.65; W79 7.05 8.75 12.74; Hf141 2.36 10.38 16.43; O142 3.47 11.59 15.22; N143 3.45 11.64 13.86; O144 5.25 8.92 13.92; O145 2.29 9.34 14.68; O146 3.72 11.18 18.06; N147 4.73 10.47 17.74; O148 5.81 10.57 18.26; O149 4.49 9.67 16.77; O150 1.58 12.39 16.86; N151 1.01 12.23 18.03; O152 0.51 13.15 18.61; O153 1.05 11.04 18.43; O154 2.27 8.75 18.02; N155 1.08 8.39 17.73; O156 0.48 7.52 18.30; O157 0.59 9.02 16.72"}, "notes_on_the_results": {"doubts": ["Bonds that the equation doesn't show have changed in the products on the surface (N143–O144 parted), and its energy includes that."]}}], "not_searched": ["No further reaction was searched, since in the learned potential the precursor reacts freely with the face itself."], "rates": {"celsius": [150, 250, 350], "gas_pressure_Pa": 10, "log10_collisions_with_a_site_per_second": [4.1, 4.0, 4.0], "the_whole_molecule": {"vibrations": "estimated", "entropy_of_adsorption_J_per_mol_K_at_250_C_and_1_bar": -188, "desorption": {"log10_prefactor_per_second_at_250_C": 17.7, "arrhenius_activation_energy_eV_at_250_C": {"r²SCAN+rVV10": 0.71, "rev-vdW-DF2": 0.62, "optB88-vdW": 0.89}, "log10_rate_constant_per_second": {"r²SCAN+rVV10": [9.1, 10.8, 11.9], "rev-vdW-DF2": [10.3, 11.7, 12.6], "optB88-vdW": [7.0, 9.0, 10.4], "spread": [3.3, 2.7, 2.2]}}, "log10_share_of_sites_taken_if_it_did_not_react": {"r²SCAN+rVV10": [-5.0, -6.7, -7.8], "rev-vdW-DF2": [-6.2, -7.7, -8.6], "optB88-vdW": [-2.9, -5.0, -6.4], "spread": [3.3, 2.7, 2.2]}}, "reactions": [{"equation": "Hf(NO₃)₄ → HfN₄O₁₂*, with its ring open, where the product has changes beyond this equation (1 more N–O bond parted)", "note": "No barrier was found on the path to its product, so its rate is an upper limit.", "vibrations": "estimated", "log10_chance_that_a_colliding_molecule_reacts_before_it_leaves": {"r²SCAN+rVV10": [0.0, 0.0, 0.0], "rev-vdW-DF2": [0.0, 0.0, 0.0], "optB88-vdW": [0.0, 0.0, 0.0], "spread": [0.0, 0.0, 0.0]}, "log10_rate_per_site_per_second": {"r²SCAN+rVV10": [4.1, 4.0, 4.0], "rev-vdW-DF2": [4.1, 4.0, 4.0], "optB88-vdW": [4.1, 4.0, 4.0], "spread": [0.0, 0.0, 0.0]}}]}}, "on_the_layer_with_one_molecule_missing": {"the_layer_alone": {"room_above_the_roomiest_site_Å": 3.9, "work_function_eV": 3.65, "dipole_e_Å": 1.14}, "binding": {"notes_on_the_results": {"doubts": ["No sound bound state of the whole precursor was found, but a pose reacted as DFT relaxed it."]}}, "reactions": [{"sort": "scission of its N–O bond", "equation": "Hf(NO₃)₄ → HfN₄O₁₂*, with its ring open, where the product has changes beyond this equation (5 more N–O bonds parted)", "outcome": "The learned potential found no barrier to the change of bonds, and DFT didn't test that.", "doubts": ["Some of these results are doubtful; see the notes after them."], "values": [{"quantity": "reaction energy with all the products on the surface, from the layer and the gas apart", "eV": {"r²SCAN+rVV10": -17.97, "optB88-vdW": -17.0, "rev-vdW-DF2": -16.42}, "agreement": "The slab's 3 methods with dispersion agree on the sign, and span 1.55 eV, or 9% of r²SCAN+rVV10's value."}], "notes": ["optB88-vdW's values are less sure, since the program warned of the products on the surface (changed spin)."], "states": [{"state": "the products on the surface", "energy_eV": -17.97, "lengths_Å": {"N129–O128": 3.14, "N129–W65": 4.23, "O128–W82": 4.2}, "height_of_its_Hf_above_the_undisturbed_layer's_highest_heavy_atom_Å": -0.3, "bonded_neighbours_Å": {"W65": "O128 2.04, O135 2.13, 10 W at 2.65 to 3.19, Hf127 3.28", "W82": "O130 2.09, O101 2.12, 10 W at 2.67 to 3.22", "O128": "W65 2.04, W71 2.12, W70 2.24, Hf127 2.18", "N129": "O131 1.28, Hf127 2.15"}, "bader_charges_e": {"W65": 0.57, "W82": 0.7, "O128": -1.24, "N129": -0.16}, "moments_muB": {"cell": 0.04, "W65": 0.0, "W82": 0.0, "O128": 0.0, "N129": -0.92}, "work_function_eV": 4.95, "dipole_e_Å": 0.08}], "positions_Å": {"the products on the surface": "W64 2.28 3.74 12.58; W65 2.07 6.51 12.62; W66 -0.54 8.21 12.59; W69 4.81 4.89 12.92; W70 4.72 7.58 12.75; W71 1.91 9.22 12.69; W73 -5.40 3.19 12.66; W74 7.36 6.02 12.64; W75 4.49 10.36 12.58; W77 -2.99 4.32 12.75; W78 -3.14 7.16 12.78; W79 7.08 8.82 12.80; W82 -0.39 5.48 12.71; Hf127 3.33 6.51 15.65; O128 2.85 7.83 13.97; N129 1.62 7.16 16.78; O130 -1.33 6.95 13.87; O131 1.22 6.38 15.84; O132 -4.34 5.61 15.19; N133 -3.95 5.70 13.99; O134 6.60 4.56 13.81; O135 2.96 5.09 13.94; O136 4.99 6.39 14.38; N137 4.33 9.01 17.35; O138 5.29 9.10 13.90; O139 3.91 8.45 16.36; O140 3.26 4.53 16.66; N141 4.14 4.85 17.56; O142 4.48 4.11 18.43; O143 4.61 6.03 17.40"}, "notes_on_the_results": {"doubts": ["The program warned of the electronic state or energy of the products on the surface (changed order, changed spin, unconfirmed state).", "Bonds that the equation doesn't show have changed in the products on the surface (N129–O130, N133–O134, N133–O135, O136–N137 and N137–O138 parted), and its energy includes that."]}}, {"sort": "the reaction of a pose as DFT relaxed it", "equation": "Hf(NO₃)₄ → its products* (N–O parted)", "outcome": "A pose that the learned potential had reached from the gas, with springs keeping the precursor whole, reacted as DFT relaxed it. No barrier before that pose was searched for.", "values": [{"quantity": "reaction energy with all the products on the surface, from the layer and the gas apart", "eV": {"r²SCAN+rVV10": -10.07, "optB88-vdW": -9.64, "rev-vdW-DF2": -9.25}, "agreement": "The slab's 3 methods with dispersion agree on the sign, and span 0.82 eV, or 8% of r²SCAN+rVV10's value."}], "states": [{"state": "the products on the surface", "energy_eV": -10.07, "height_of_its_Hf_above_the_undisturbed_layer's_highest_heavy_atom_Å": 0.3, "bonded_neighbours_Å": {"Hf127": "8 O at 2.05 to 2.29, N141 2.67, N137 2.68, N129 2.69, W65 3.60"}, "bader_charges_e": {"Hf127": 2.7}, "work_function_eV": 4.96, "dipole_e_Å": 0.07}]}], "not_searched": ["No further reaction was searched, since in the learned potential the precursor reacts freely with the face itself."], "rates": {"celsius": [150, 250, 350], "gas_pressure_Pa": 10, "log10_collisions_with_a_site_per_second": [4.1, 4.0, 4.0], "reactions": [{"equation": "Hf(NO₃)₄ → HfN₄O₁₂*, with its ring open, where the product has changes beyond this equation (5 more N–O bonds parted)", "note": "No barrier was found on the path to its product, so its rate is an upper limit.", "vibrations": "estimated", "log10_chance_that_a_colliding_molecule_reacts_before_it_leaves": {"r²SCAN+rVV10": [0.0, 0.0, 0.0], "rev-vdW-DF2": [0.0, 0.0, 0.0], "optB88-vdW": [0.0, 0.0, 0.0], "spread": [0.0, 0.0, 0.0]}, "log10_rate_per_site_per_second_if_it_were_the_only_reaction": {"r²SCAN+rVV10": [4.1, 4.0, 4.0], "rev-vdW-DF2": [4.1, 4.0, 4.0], "optB88-vdW": [4.1, 4.0, 4.0], "spread": [0.0, 0.0, 0.0]}}, {"equation": "Hf(NO₃)₄ → its products* (N–O parted)", "note": "No barrier was found on the path to its product, so its rate is an upper limit.", "vibrations": "estimated", "log10_rate_per_site_per_second_if_it_were_the_only_reaction": {"r²SCAN+rVV10": [4.1, 4.0, 4.0], "rev-vdW-DF2": [4.1, 4.0, 4.0], "optB88-vdW": [4.1, 4.0, 4.0], "spread": [0.0, 0.0, 0.0]}}]}}, "run_times": ["annealing of the layer with the learned potential PET-MAD and D3(BJ), 2 runs (126 to 140 atoms): 385 to 416 s each on 16 vCPUs (AMD EPYC).", "search for the precursor's poses on the layer with the learned potential PET-MAD and D3(BJ), 2 runs (143 to 157 atoms): 601 to 961 s each on 16 vCPUs (AMD EPYC, Intel Xeon).", "search for the precursor's reaction in the layer with the learned potential PET-MAD and D3(BJ), 2 runs (143 to 157 atoms): 1,891 to 2,849 s each on 16 vCPUs (AMD EPYC, Intel Xeon).", "r²SCAN+rVV10 relaxation of a molecule in the DFT code, with the learned potential PET-MAD choosing the steps (17 atoms): 43 s on 16 vCPUs (AMD EPYC).", "r²SCAN+rVV10 single point of a molecule in the DFT code, with a search for lower electronic states (17 atoms): 58 s on 16 vCPUs (AMD EPYC).", "r²SCAN+rVV10 relaxation, with the learned potential PET-MAD choosing the steps, 10 runs (126 to 157 atoms): 63 to 2,097 s each on 16 vCPUs (AMD EPYC, Intel Xeon).", "anneals by molecular dynamics, and relaxations with a learned potential, and not DFT (157 atoms): 167 s on one shared H100.", "r²SCAN+rVV10 single point, with a search for lower electronic states, 6 runs (126 to 157 atoms): 1,146 to 5,509 s each on 16 vCPUs (AMD EPYC, Intel Xeon).", "rev-vdW-DF2 single point, with a search for lower electronic states, 4 runs (126 to 157 atoms): 496 to 1,861 s each on 16 vCPUs (AMD EPYC, Intel Xeon).", "optB88-vdW single point, with a search for lower electronic states, 4 runs (126 to 157 atoms): 407 to 821 s each on 16 vCPUs (AMD EPYC, Intel Xeon).", "rev-vdW-DF2 single point of a molecule in the DFT code, with a search for lower electronic states (17 atoms): 25 s on 16 vCPUs (AMD EPYC).", "optB88-vdW single point of a molecule in the DFT code, with a search for lower electronic states (17 atoms): 22 s on 16 vCPUs (AMD EPYC).", "rev-vdW-DF2 single point, with a search for lower electronic states, 2 runs (143 to 157 atoms): 266 to 286 s each on 32 vCPUs (AMD EPYC).", "optB88-vdW single point, with a search for lower electronic states, 2 runs (143 to 157 atoms): 262 to 1,795 s each on 32 vCPUs (AMD EPYC, Intel Xeon).", "r²SCAN+rVV10 relaxation, with the learned potential PET-MAD choosing the steps (143 atoms): 2,178 s on 32 vCPUs (AMD EPYC).", "r²SCAN+rVV10 single point, with a search for lower electronic states (143 atoms): 487 s on 32 vCPUs (AMD EPYC)."]}